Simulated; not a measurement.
{"formula": "ZrSb", "space_group": "Cmcm", "property": "magnetic ordering temperature, exchange couplings and magnons", "method": {"name": "r²SCAN linear response, with a classical Monte Carlo", "program": "The DFT code and UppASD 6.0.2"}, "notes": ["The spins are turned slightly, with all the electrons free to relax, and the energy is mapped on E = −Σ J e·e over pairs of unit vectors, so a positive J favours parallel spins.", "The model leaves out anisotropy, which can hold a collinear order against a small gain.", "The Curie–Weiss temperature is much rougher than an ordering temperature, and can have the wrong sign where couplings compete.", "A coupling's neighbours are the number of such pairs that an atom of its first site has, on average.", "An element's sites are numbered as they come in the structure.", "The values leave out spin–orbit coupling."], "caution": "Some of these results are doubtful; see the notes after them.", "structure": {"cell": {"a": 3.857, "b": 10.485, "c": 14.113}, "sites": [["Zr", "4c", 0, 0.1233, 0.25], ["Zr", "8f", 0, 0.4285, 0.1077], ["Sb", "4c", 0, 0.8337, 0.25], ["Sb", "8f", 0, 0.1414, 0.0487]], "relaxed_in": "r²SCAN", "starting_structure": "a calculated one from the Materials Project"}, "values": {"curie_temperature_K": null, "mean_field_temperature_K": null, "curie_weiss_temperature_K": 14, "model_keeps_the_order": false, "magnon_bandwidth_meV": null, "mean_spins_with_what_they_induce_μB": {"Zr1": 0.14, "Zr2": 0.11}, "chief_couplings": [{"pair": "Zr2–Zr2", "distance_Å": 3.39, "neighbours": 1, "J_meV": 0.52}, {"pair": "Zr2–Zr2", "distance_Å": 3.86, "neighbours": 2, "J_meV": 0.1}, {"pair": "Zr2–Zr2", "distance_Å": 4.02, "neighbours": 1, "J_meV": 0.68}, {"pair": "Zr1–Zr2", "distance_Å": 3.45, "neighbours": 4, "J_meV": 0.96}, {"pair": "Zr1–Zr2", "distance_Å": 3.78, "neighbours": 2, "J_meV": 0.06}, {"pair": "Zr1–Zr2", "distance_Å": 5.43, "neighbours": 4, "J_meV": 0.12}, {"pair": "Zr1–Zr1", "distance_Å": 3.86, "neighbours": 2, "J_meV": 0.24}, {"pair": "Zr1–Zr1", "distance_Å": 7.71, "neighbours": 2, "J_meV": -0.17}]}, "ground_state": {"method": "r²SCAN", "program": "dft", "energy_above_hull_meV_per_atom": 0, "magnetic_order": "ferromagnetic", "kind_of_order_is_decided_in_this_method": false}, "notes_on_the_results": {"notes": ["No d or f shell in it has a moment of over 0.25 μB, so the model takes the atoms with the largest moments for its spins. Such moments needn't act as rigid spins, so its temperatures may be far off.", "In this calculation it is a metal.", "All of one atom's couplings add up to: Zr1 +3.63, Zr2 +3.90 meV. The model fades them out between 12 and 24 Å, and each sum is of the faded ones, though the chief couplings are given whole. Couplings that aren't listed change these sums markedly.", "Cooled in UppASD, the model ends in a spiral with a period of about 19 Å, 0.24 meV per spin below this order. That gain is 11.1% of the cooled state's energy. In that state the Zr1–Zr2 pairs at 3.45 Å that are parallel in this order have a mean cosine of +0.90, and the Zr1–Zr2 pairs at 6.46 Å that are parallel in this order have a mean cosine of +0.22.", "In a classical Monte Carlo (UppASD) the cooled state orders at 10 K, against 16 K in mean field. Since that state isn't the collinear order that was calculated, neither of its temperatures is given as a value. Couplings from small turns may not hold so far from the calculated order, so they suggest only that turning some spins would lower it. Moments this small change their size as they turn, which the model leaves out, so the temperatures may be wrong by a factor of two or more.", "The response is on a k-mesh of 300 points, with a smearing of 0.1 eV.", "A metal's distant couplings converge slowly. In our test on 142 metals of up to 16 atoms, by the force theorem, a k-mesh 1.5 times as fine, with the couplings faded out by 36 Å, changed the mean-field temperature by a median 1%. It changed those stiffnesses and magnon speeds that we would give as values by a median 3%, and one in ten by over 14%, and it reversed the order's stability against small turns in 9 of the metals.", "The remaining notes are on the crystal's structure and ground state.", "The magnetic order is undecided, since the lowest states are too close to rank with confidence. DFT often gives a metal weak moments that the real one lacks, so this one's may not be real."]}, "run_times": {"this_property": ["r²SCAN single point (12 atoms, 54 k-points, spin-polarised, light settings): 31 s on 4 vCPUs (AMD EPYC).", "r²SCAN single point with exchange couplings (12 atoms, 300 k-points, spin-polarised): 20 min on 16 vCPUs (Intel Xeon).", "UppASD, classical Heisenberg Monte Carlo temperature scan with the model's ground state (6 spins and 3,680 couplings per cell, supercells of some thousands of spins): 12 min on 2 vCPUs (AMD EPYC).", "Together these used 5.9 vCPU-hours."]}}